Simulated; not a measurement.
{"formula": "V3GaN", "space_group": "Pm-3m", "property": "magnetic ground state among collinear orders", "method": {"name": "r²SCAN", "program": "dft", "known_error": "On metals of V to Ni other than oxides and halides in our tests, it told rightly whether a magnet has a net moment or is an antiferromagnet in 82 of 96, made strong magnets' net moments 14% too large on average, and gave moments to 13 of 22 that have no magnetic order. Its competing phases and elements may have used any of our builds. Put on one zero, their energies agreed within 0.13 meV per atom in nine of ten, but about one magnetic run in fifty ended in another state."}, "notes": ["The moments are spins alone, and a site's is that within a sphere whose radius is about 0.4 of its atom's shortest bond.", "Plain r²SCAN's moments in the antiferromagnetic metals that we tested were about right where the measured ones are large, but 1 to 2 μB too high where those are about 2 μB or less. Plain r²SCAN also gives moments, small or large, to many metals that have no magnetic order."], "caution": "Some of these results are doubtful; see the notes after them.", "values": {"magnetic_order": "antiferromagnetic", "kind_of_order_is_decided_in_this_method": true, "net_moment_μB_per_formula_unit": 0.0, "site_moments_μB": {"V": [0.96, -0.96]}, "list_of_orders": [{"order": "the ground state's order (spins opposed in half of the V–V pairs at 2.78 Å and all of the bridged V–V pairs at 3.93 Å)", "energy_meV_per_magnetic_atom": -27}, {"order": "spins opposed in 2/3 of the V–V pairs at 2.78 Å and 1/3 of the bridged V–V pairs at 3.93 Å", "energy_meV_per_magnetic_atom": -16.0}, {"order": "spins opposed in 2/3 of the V–V pairs at 2.78 Å and none of the bridged V–V pairs at 3.93 Å", "energy_meV_per_magnetic_atom": -11.0}, {"order": "parallel spins (0.7 μB on V)", "energy_meV_per_magnetic_atom": 0}]}, "structure": {"cell": {"a": 3.955}, "sites": [["V", "3c", 0, 0.5, 0.5], ["Ga", "1a", 0, 0, 0], ["N", "1b", 0.5, 0.5, 0.5]], "relaxed_in": "r²SCAN", "starting_structure": "a calculated one from the Alexandria database"}, "ground_state": {"method": "r²SCAN", "program": "dft", "energy_above_hull_meV_per_atom": 72}, "notes_on_the_results": {"notes": ["By their coarse meshes of k-points, the list's energies can be several meV off.", "Another structure of this formula, one from the Materials Project in space group Cmcm, lies 67 meV per atom below the crystal.", "Spins are opposed in half of the V–V pairs at 2.80 Å and in all at 3.95 Å. The spins form alternating (111) layers, 2.3 Å apart. The pairs that N bridges at over 140° are V–N–V at 3.95 Å (180°), all opposed.", "This is the lowest state found from six collinear starts. The list's distances and energies, per V, are from rougher runs with fewer k-points, on the structure relaxed from parallel spins. With the two compared states relaxed and with the full k-points, this state lies 42 meV per V below parallel spins. The list leaves out further states, from −2.8 up.", "In its magnetic order, a distortion strains the crystal by up to 2.7%, which is averaged out in the structure that is given."]}}